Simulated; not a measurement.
{"formula": "MnSnF6", "space_group": "R-3", "property": "effective masses", "method": {"name": "r²SCAN+U without spin–orbit coupling or phonons, as the bare bands' conductivity masses, averaged over each edge's carriers at 300 K", "program": "The DFT code and BoltzTraP2 26.3.1"}, "notes": ["A carrier's mass is the harmonic mean over directions.", "The distance to the next band is the least at one k-point, among the states within 0.1 eV of the edge.", "The masses are averaged over magnetic domains.", "The moments are held in their order, which a real crystal may have lost at 300 K. Another order, even of nearly the same energy, can halve or double a heavy mass.", "These masses can depend strongly on the U, and with the same U two codes differed by a quarter in one of our tests. Real carriers in such a crystal may hop as small polarons, which are left out.", "The remaining notes are on the crystal's structure and ground state.", "In our tests on five chlorides and bromides, the gap in r²SCAN with a U was up to 1.5 eV too narrow. We have tested no fluoride, whose gap may be several eV too narrow.", "r²SCAN+U can choose the wrong magnetic order, or give one to a crystal that really has none."], "caution": "Some of these results are doubtful; see the notes after them.", "structure": {"cell": {"a": 5.286, "c": 14.329}, "sites": [["Mn", "3a", 0, 0, 0], ["Sn", "3b", 0, 0, 0.5], ["F", "18f", 0.012, 0.3836, 0.2467]], "relaxed_in": "r²SCAN+U (U = 1.7 eV on Mn)", "starting_structure": "a calculated one from the Materials Project"}, "values": {"electron_mass_mₑ": 0.63, "electron_masses_by_direction_mₑ": {"in the ab plane": 0.65, "along c": 0.6}, "electron_density_of_states_mass_mₑ": 0.62, "effective_density_of_conduction_states_at_300_K_per_cm3": 1.2e+19, "distance_to_the_next_conduction_band_of_its_spin_eV": 1.47, "hole_mass_mₑ": 3.7, "hole_masses_by_direction_mₑ": {"in the ab plane": 4.4, "along c": 2.8}, "hole_density_of_states_mass_mₑ": 5.6, "effective_density_of_valence_states_at_300_K_per_cm3": 3.3e+20, "distance_to_the_next_valence_band_of_its_spin_eV": 0.14}, "ground_state": {"method": "r²SCAN+U", "program": "dft", "energy_above_hull_meV_per_atom": 0, "magnetic_order": "antiferromagnetic"}, "notes_on_the_results": {"notes": ["The magnetic cell is twice as large as the crystal's primitive cell. That folds the bands, so the next band can be the same one, brought from another wavevector."], "on_the_method": {"known_error": "We have no test on magnets or on bands as narrow as its holes', whose masses depend strongly on the functional and the U, and whose real carriers often hop as small polarons."}}, "run_times": {"this_property": ["r²SCAN+U single point with band energies, 6 runs (16 atoms, 200 k-points, spin-polarised): from 27 s (bands at 122 k-points) to 55 s (bands at 320 k-points) on 16 vCPUs (AMD EPYC), summing to 3.9 min.", "BoltzTraP2, band interpolation and Boltzmann transport (16 atoms, 6 bands, 621 irreducible k-points): 8 s on 4 vCPUs (Intel Xeon).", "Together these used 63 vCPU-minutes."]}}